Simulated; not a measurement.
{"title": "Co-reactant's ligand exchange, on α-cristobalite SiO₂(101) with 4.9 single silanols per nm²: first AlMe₃ monomer binds at O–H and loses Me as CH₄; and in this step H₂O replaces the grafted group's Me with OH, releasing CH₄, helped by one H₂O from the gas, which passes the proton on", "sort": "co-reactant's ligand exchange", "process": "Steps of this sort occur in a co-reactant's half-cycle of atomic layer deposition. These molecules and this surface are one of many combinations that were calculated for comparison, and need not be a working process.", "equation": "O–AlMe₂* + H₂O + H₂O → O–AlMe(OH)* + CH₄ + H₂O", "notation": "A star marks what is bound to the surface. The atoms before a grafted atom count the surface's hydrogens that its ligands have taken, and it may be bonded to more. Me is methyl. Energies from the gas include the helping molecule's own adsorption.", "surface": "α-cristobalite SiO₂(101) with 4.9 single silanols per nm², carrying the product of O–H* + AlMe₃ → O–AlMe₂* + CH₄. Its Al atom is bonded to one O and one OH of the face's own", "molecules": ["AlMe₃, trimethylaluminium (TMA)", "H₂O, water", "CH₄, methane"], "series": [{"series": "on α-cristobalite SiO₂(101) with 4.9 single silanols per nm²: first MMe₃ binds at O–H and loses Me as CH₄; and in this step H₂O replaces the grafted group's Me with OH, releasing CH₄, helped by one H₂O from the gas, which passes the proton on", "what_changes": "the central atom M", "here": "Al"}, {"series": "on α-cristobalite SiO₂(101) with 4.9 single silanols per nm²: first AlL₃ binds at O–H and loses L as HL; and in this step H₂O replaces the grafted group's L with OH, releasing HL, helped by one H₂O from the gas, which passes the proton on", "what_changes": "the ligand L", "here": "Me"}, {"series": "on α-cristobalite SiO₂(101) with 4.9 single silanols per nm²: first a precursor of Al binds at O–H and loses Me as CH₄; and in this step H₂O replaces the grafted group's Me with OH, releasing CH₄, helped by one H₂O from the gas, which passes the proton on", "what_changes": "the rest of the precursor", "here": "AlMe₃ monomer"}, {"series": "on α-cristobalite SiO₂(101) with 4.9 single silanols per nm²: first AlMe₃ monomer binds at O–H and loses Me as CH₄; and in this step H₂O replaces the grafted group's Me with OH, releasing CH₄, with or without a helper, whose own adsorption counts in energies from the gas", "what_changes": "the helping molecule", "here": "one H₂O from the gas, which passes the proton on"}], "method": {"slab": "The slab was cut from the bulk crystal, with two sheets of tetrahedra. Its lowest layers are held at the bulk's places, and their cut bonds are capped with H. Its top was annealed with the learned potential PET-MAD-S 1.6, and r²SCAN+rVV10 then chose among several forms. The cell has r²SCAN+rVV10's own lattice constants. For this record DFT relaxed all but the 40 held atoms of the slab's 120 (AlSi₃₂C₂H₂₁O₆₄), in a periodic cell of 12.86 by 12.86 Å at 99° (1.63 nm²) that is 25 Å high.", "dft": "Plane-wave PAW DFT in our DFT code, with a cutoff of 540 eV (around which the plane waves fade out), the Γ point alone, Gaussian smearing of 0.01 eV and a dipole correction. Each gas is one molecule in a box, at the same cutoff. Structures were converged on r²SCAN+rVV10's own forces, to 0.03 eV/Å unless a doubt says otherwise, by our optimiser, in which a learned potential only chooses the next point. Each energy is then a single point with a search for lower electronic states, magnetic ones included. The values in HSE06-D3(BJ), rev-vdW-DF2, RPBE and ωB97M-V are such single points on r²SCAN+rVV10's structures, and not those methods' own minima or saddles. RPBE has no dispersion term, so can put a state that dispersion binds, as it does a large adsorbed molecule, far too high.", "search": "Paths were searched with the potential PET-MAD (PET-MAD-S 1.6, learned from r²SCAN without spin), with D3(BJ) added. From 2 choices of reacting atoms it relaxed 288 poses with the bonds half made, tried to climb from 33 of them to saddles, and drove the bonds from 20 other starts, and found 50 paths, repeats included. A second learned potential made 192 further searches for saddles and relaxed 200 poses of the adsorbed gas. 7 of the lowest paths were then tried in DFT. The record gives one that runs downhill from the gas if there is one, and otherwise the lowest, preferring those without side reactions. Each saddle has a negative curvature in DFT, and was followed down on both sides. A lower path, or another reaction altogether, may exist. Any barrier between the gas and the path's start wasn't searched for in DFT.", "clusters": "A value “on a cluster” is the slab's in ωB97M-V, plus the named method's less ωB97M-V's on C2H19AlO5Si2, which is cut from each structure around the reacting atoms, with H on its 7 cut bonds. A gas is its own cluster. Those runs are our DFT code's, all-electron and scalar-relativistic, with the functionals in x2c-TZVPPall with added diffuse functions, and with no counterpoise correction. CCSD(T) is on restricted Hartree–Fock orbitals, with a frozen core and frozen natural orbitals, in x2c-TZVPPall, and MP2 adds the step to x2c-QZVPPall with diffuse functions, without extrapolating. Whatever the cluster leaves out, such as most of a molecule's binding by dispersion, stays the hybrid's. As a test of the cut, the change from r²SCAN+rVV10 to ωB97M-V in the barrier differs by 0.01 eV between cluster and slab, or 1% of that value.", "zero_point_terms": "They are harmonic, from the vibrations of 18 atoms at and around the reacting bonds, with all the others held. Each is for r²SCAN+rVV10's own states, and needn't suit a method whose value is between others.", "warnings": "The optimiser's points go through the program's interface for dynamics, which can warn of a trajectory's energy whenever the search jumps to an unrelated structure. A real change of electronic state at a given structure shows against its single point, and is then listed as a doubt."}, "known_errors": ["This sort of step missed our check against measurements. Against 4 measured apparent activation energies, of silanes with silica's OH and of water with Al–CH₃, with zero-point terms added, r²SCAN+rVV10 was off by 0.27 eV on average (31% of their mean size), and too low in 2. On the same structures the error was 0.26 eV (30%) in HSE06-D3(BJ), 0.28 eV (33%) in rev-vdW-DF2, 0.48 eV (56%) in RPBE. Of 5 differences over 0.3 eV between those cases, r²SCAN+rVV10 had the right sign in 3, and was off by 0.45 eV (55%) on average. One reference was measured in supercritical CO₂, and one is our slope through two measured rates. No barrier of a metal precursor, or on a nitride, was checked. As a rough test of energies, one molecule's ligand exchanges in r²SCAN+rVV10 released this share of a whole cycle's measured heat, which includes the film's condensation: 72% for Al₂O₃.", "In 97 random steps of this kind, searched with one potential, a second search with twice the tries found a path more than 0.1 eV lower, or one with no barrier, in 16, where barriers averaged 0.9 eV. Three slower ones hadn't ended, and neither search can find a mechanism that wasn't among its routes.", "On our structures, mostly of non-metals, VASP's single points repeated 133 of r²SCAN+rVV10's barriers to 0.008 eV on average (1% of their mean size), and 159 reaction energies to 0.012 eV (1%). A finer k-mesh moved such values by under 0.01 eV on average (under 1%), and by 0.17 eV at most.", "Energies are electronic ones, extrapolated to no smearing, with no zero-point, thermal or entropy terms and no spin–orbit coupling. They hold for this slab and coverage, and the slab's size wasn't varied for this case."], "doubts": ["Some of these results are doubtful; see the notes after them."], "reacting_bonds": {"site_and_mechanism": "at the grafted Al, with H₂O passing the proton on", "bonds_to_form": ["H122–O124", "H125–C117", "Al112–O121"], "bonds_to_break": ["O124–H125", "O121–H122", "Al112–C117"]}, "outcome": "One saddle was found on the path. The path's largest rise is from the path's end to the products apart.", "values": [{"quantity": "barrier", "definition": "The energy of the saddle less that of the adsorbed complex. The path itself starts 0.11 eV above the latter, and no barrier between those two was calculated.", "eV": {"r²SCAN+rVV10": 0.62, "CCSD(T) on a cluster": 0.77, "HSE06-D3(BJ)": 0.61, "rev-vdW-DF2": 0.56, "RPBE": 0.35, "ωB97M-V": 0.71}, "agreement": "The slab's 4 methods with dispersion span 0.15 eV, or 24% of r²SCAN+rVV10's value.", "zero_point_term_to_add_eV": {"r²SCAN+rVV10": -0.06}}, {"quantity": "saddle's energy from the gas", "definition": "The energy of the saddle less that of the reactants apart. It's negative where the saddle lies below the gas's level.", "eV": {"r²SCAN+rVV10": -0.91, "CCSD(T) on a cluster": -0.52, "HSE06-D3(BJ)": -0.77, "rev-vdW-DF2": -0.82, "RPBE": -0.22, "ωB97M-V": -0.6}, "agreement": "The slab's 4 methods with dispersion agree on the sign, and span 0.31 eV, or 34% of r²SCAN+rVV10's value. RPBE, without dispersion, has the same sign as r²SCAN+rVV10.", "zero_point_term_to_add_eV": {"r²SCAN+rVV10": 0.1}}, {"quantity": "reverse barrier", "definition": "The energy of the saddle less that of the path's end.", "eV": {"r²SCAN+rVV10": 1.37, "CCSD(T) on a cluster": 1.68, "HSE06-D3(BJ)": 1.37, "rev-vdW-DF2": 1.28, "RPBE": 1.31, "ωB97M-V": 1.58}, "agreement": "The slab's 4 methods with dispersion span 0.30 eV, or 22% of r²SCAN+rVV10's value.", "zero_point_term_to_add_eV": {"r²SCAN+rVV10": -0.06}}, {"quantity": "largest rise", "definition": "Each method's own largest rise from one state to a later one, between the reactants and the products, among the states that it calculated. In r²SCAN+rVV10 it's from the path's end to the products apart.", "eV": {"r²SCAN+rVV10": 0.66, "CCSD(T) on a cluster": 0.77, "HSE06-D3(BJ)": 0.62, "rev-vdW-DF2": 0.57, "RPBE": 0.35, "ωB97M-V": 0.71}, "agreement": "The slab's 4 methods with dispersion span 0.14 eV, or 21% of r²SCAN+rVV10's value.", "zero_point_term_to_add_eV": {"r²SCAN+rVV10": -0.12}}, {"quantity": "adsorption energy", "definition": "The energy of the adsorbed complex less that of the reactants apart. It's negative where the gas binds. The value includes a change of the surface's own, in which H102–O105 parted. Only places near the reacting sites were searched.", "eV": {"r²SCAN+rVV10": -1.53, "CCSD(T) on a cluster": -1.29, "HSE06-D3(BJ)": -1.38, "rev-vdW-DF2": -1.39, "RPBE": -0.57, "ωB97M-V": -1.31}, "agreement": "The slab's 4 methods with dispersion agree on the sign, and span 0.22 eV, or 14% of r²SCAN+rVV10's value. RPBE, without dispersion, has the same sign as r²SCAN+rVV10.", "zero_point_term_to_add_eV": {"r²SCAN+rVV10": 0.15}}, {"quantity": "reaction energy", "definition": "The energy of the products apart less that of the reactants apart. It's negative where the step releases energy. The surface after was relaxed from this path's end, and may not be in its lowest form.", "eV": {"r²SCAN+rVV10": -1.61, "CCSD(T) on a cluster": -1.58, "HSE06-D3(BJ)": -1.53, "rev-vdW-DF2": -1.54, "RPBE": -1.55, "ωB97M-V": -1.55}, "agreement": "The slab's 4 methods with dispersion agree on the sign, and span 0.08 eV, or 5% of r²SCAN+rVV10's value. RPBE, without dispersion, has the same sign as r²SCAN+rVV10.", "zero_point_term_to_add_eV": {"r²SCAN+rVV10": 0.03}}, {"quantity": "reaction energy to the lowest product found", "definition": "The same equation's energy, to the lowest product of a separate search over sites and conformers, which a learned potential proposed and DFT relaxed. No path to that product was calculated. This case's series take this value. Its route or site, before it relaxed: at the grafted Al, with H₂O passing the proton on. In it Al112 is bonded to O98, O121, C117 and O105; O121 is bonded to H123 and Al112.", "eV": {"r²SCAN+rVV10": -1.9, "HSE06-D3(BJ)": -1.78, "rev-vdW-DF2": -1.85, "RPBE": -1.82, "ωB97M-V": -1.82}, "agreement": "The slab's 4 methods with dispersion agree on the sign, and span 0.12 eV, or 6% of r²SCAN+rVV10's value. RPBE, without dispersion, has the same sign as r²SCAN+rVV10."}, {"quantity": "reaction energy before anything leaves", "definition": "The energy of the path's end less that of the reactants apart.", "eV": {"r²SCAN+rVV10": -2.28, "CCSD(T) on a cluster": -2.2, "HSE06-D3(BJ)": -2.15, "rev-vdW-DF2": -2.11, "RPBE": -1.54, "ωB97M-V": -2.18}, "agreement": "The slab's 4 methods with dispersion agree on the sign, and span 0.17 eV, or 7% of r²SCAN+rVV10's value. RPBE, without dispersion, has the same sign as r²SCAN+rVV10.", "zero_point_term_to_add_eV": {"r²SCAN+rVV10": 0.16}}, {"quantity": "desorption energy of what leaves", "definition": "The energy of the products apart less that of the path's end. It includes the surface's relaxation afterwards, and no barrier to it was searched for.", "eV": {"r²SCAN+rVV10": 0.66, "CCSD(T) on a cluster": 0.62, "HSE06-D3(BJ)": 0.62, "rev-vdW-DF2": 0.57, "RPBE": -0.02, "ωB97M-V": 0.63}, "agreement": "The slab's 4 methods with dispersion agree on the sign, and span 0.09 eV, or 14% of r²SCAN+rVV10's value.", "zero_point_term_to_add_eV": {"r²SCAN+rVV10": -0.12}}], "rate_constants": {"about": "log₁₀ of rates in s⁻¹ over one saddle at one site, by harmonic transition-state theory. Each takes its method's energies, and r²SCAN+rVV10's quantum vibrations of the atoms that the zero-point terms cover, with those under 50 cm⁻¹ raised to that. The spread is that of the methods with dispersion. It isn't the whole error, since tunnelling, other paths, anharmonic motion and the other atoms' entropy are left out. None is given where a barrier is too low for the theory, or from a molecule that the method binds by under 3kT. They haven't been checked against measurements, and aren't rates of growth or etching.", "tables": [{"of": "From the adsorbed complex over the saddle. The molecule can desorb instead, so this doesn't rank gases by how readily they react.", "rates": [{"celsius": 100, "log10_per_second": {"r²SCAN+rVV10": 5.2, "CCSD(T) on a cluster": 3.2, "HSE06-D3(BJ)": 5.4, "rev-vdW-DF2": 6.0, "RPBE": 8.8, "ωB97M-V": 4.0}, "spread_in_decades": 2.8}, {"celsius": 200, "log10_per_second": {"r²SCAN+rVV10": 6.8, "CCSD(T) on a cluster": 5.2, "HSE06-D3(BJ)": 7.0, "rev-vdW-DF2": 7.5, "RPBE": 9.7, "ωB97M-V": 5.9}, "spread_in_decades": 2.3}, {"celsius": 300, "log10_per_second": {"r²SCAN+rVV10": 7.9, "CCSD(T) on a cluster": 6.6, "HSE06-D3(BJ)": 8.0, "rev-vdW-DF2": 8.4, "RPBE": 10.3, "ωB97M-V": 7.1}, "spread_in_decades": 1.8}, {"celsius": 400, "log10_per_second": {"r²SCAN+rVV10": 8.6, "CCSD(T) on a cluster": 7.5, "HSE06-D3(BJ)": 8.7, "rev-vdW-DF2": 9.1, "RPBE": 10.7, "ωB97M-V": 8.0}, "spread_in_decades": 1.6}]}, {"of": "Backwards from the path's end over the saddle. The molecule can desorb instead, so this doesn't rank gases by how readily they react.", "rates": [{"celsius": 100, "log10_per_second": {"r²SCAN+rVV10": -7.0, "CCSD(T) on a cluster": -11.2, "HSE06-D3(BJ)": -7.1, "rev-vdW-DF2": -5.9, "RPBE": null, "ωB97M-V": -9.9}, "spread_in_decades": 5.3}, {"celsius": 200, "log10_per_second": {"r²SCAN+rVV10": -3.5, "CCSD(T) on a cluster": -6.8, "HSE06-D3(BJ)": -3.6, "rev-vdW-DF2": -2.6, "RPBE": null, "ωB97M-V": -5.8}, "spread_in_decades": 4.2}, {"celsius": 300, "log10_per_second": {"r²SCAN+rVV10": -1.2, "CCSD(T) on a cluster": -4.0, "HSE06-D3(BJ)": -1.3, "rev-vdW-DF2": -0.5, "RPBE": null, "ωB97M-V": -3.1}, "spread_in_decades": 3.5}, {"celsius": 400, "log10_per_second": {"r²SCAN+rVV10": 0.4, "CCSD(T) on a cluster": -2.0, "HSE06-D3(BJ)": 0.3, "rev-vdW-DF2": 1.0, "RPBE": null, "ωB97M-V": -1.3}, "spread_in_decades": 3.0}]}]}, "states": {"about": "All of these are r²SCAN+rVV10's, unless a key names another method. An atom's number is its place in the cell, and a bonded neighbour is any atom within about 1.3 times the sum of the covalent radii, which at a saddle can be a mere contact. Energies count from the surface before the step, with any arriving gas far away. An imaginary wavenumber is from DFT's curvature along a direction that the optimiser's model gave, so its size is a lower limit. Stiff vibrations are the harmonic ones above 1300 cm⁻¹, of the atoms around the reacting bonds alone. A slab's gap and edges are those of the whole thin slab at its k-points, surface states and underside included, so they aren't the material's own. Where a molecule has no bound empty level, its LUMO is a state of its box. The dipole is the whole cell's, and is positive where its positive end is on top.", "in_order": [{"state": "the surface before the step", "is": "a minimum", "lengths_Å": {"Al112–C117": 1.96}, "bonded_neighbours_Å": {"Al112": "O98 1.75, O105 2.00, C113 1.96, C117 1.96", "C117": "H118 1.09, H120 1.10, H119 1.10, Al112 1.96"}, "bader_charges_e": {"Al112": 2.47, "C117": -0.71}, "gap_eV": {"r²SCAN+rVV10": 5.1, "HSE06-D3(BJ)": 5.94}, "band_edges_from_the_vacuum_eV": {"r²SCAN+rVV10": {"highest_filled": -6.66, "lowest_empty": -1.56}, "HSE06-D3(BJ)": {"highest_filled": -7.3, "lowest_empty": -1.36}}, "dipole_e_Å": -0.07}, {"state": "the first arriving gas", "is": "a molecule of H₂O", "lengths_Å": {"O121–H122": 0.96}, "stiff_vibrations_per_cm": [1642, 3811, 3913], "bonded_neighbours_Å": {"O121": "H122 0.96, H123 0.96", "H122": "O121 0.96"}, "bader_charges_e": {"O121": -1.13, "H122": 0.57}, "homo_lumo_gap_eV": {"r²SCAN+rVV10": 7.22, "HSE06-D3(BJ)": 7.97}}, {"state": "the second arriving gas", "is": "a molecule of H₂O", "lengths_Å": {"O124–H125": 0.96}, "stiff_vibrations_per_cm": [1642, 3811, 3913], "bonded_neighbours_Å": {"O124": "H125 0.96, H126 0.96", "H125": "O124 0.96"}, "bader_charges_e": {"O124": -1.13, "H125": 0.57}, "homo_lumo_gap_eV": {"r²SCAN+rVV10": 7.22, "HSE06-D3(BJ)": 7.97}}, {"state": "the adsorbed complex", "is": "a minimum off the path, the lowest that was found with the gas whole, which may lie at another site", "energy_eV": -1.53, "lengths_Å": {"H122–O124": 1.59, "O124–H125": 0.97, "O121–H122": 1.01, "O121–H102": 1.14, "H123–H102": 1.71}, "bonded_neighbours_Å": {"H102": "O121 1.14", "O121": "H123 0.98, H122 1.01, H102 1.14", "H122": "O121 1.01", "H123": "O121 0.98", "O124": "H125 0.97, H126 0.97", "H125": "O124 0.97"}, "bader_charges_e": {"H102": 0.66, "O121": -1.23, "H122": 0.67, "H123": 0.65, "O124": -1.18, "H125": 0.61, "sum over the atoms from the gas": 0.13}, "gap_eV": {"r²SCAN+rVV10": 4.63, "HSE06-D3(BJ)": 5.47}, "dipole_e_Å": -0.19, "other_bonds_since_the_reactants": "H102–O121 formed, and H102–O105 parted"}, {"state": "the path's start", "is": "a minimum", "energy_eV": -1.42, "lengths_Å": {"H122–O124": 1.47, "H125–C117": 3.28, "Al112–O121": 1.92, "O124–H125": 0.97, "O121–H122": 1.04, "Al112–C117": 1.96}, "other_bonds_since_the_reactants": "O105–Al112 parted"}, {"state": "the saddle", "is": "a saddle", "energy_eV": -0.91, "lengths_Å": {"H122–O124": 1.0, "H125–C117": 1.49, "Al112–O121": 1.8, "O124–H125": 1.17, "O121–H122": 1.68, "Al112–C117": 2.08}, "angles_deg": {"H125–O124–H122": 98, "O121–H122–O124": 143, "O124–H125–C117": 167, "Al112–C117–H125": 77, "H122–O121–Al112": 101, "C117–Al112–O121": 112}, "imaginary_wavenumber_per_cm": 704, "bonded_neighbours_Å": {"Al112": "O98 1.75, O121 1.80, C113 1.95, C117 2.08", "C117": "H120 1.09, H119 1.10, H118 1.10, Al112 2.08", "O121": "H123 0.96, Al112 1.80", "H122": "O124 1.00", "O124": "H126 1.00, H122 1.00, H125 1.17", "H125": "O124 1.17"}, "bader_charges_e": {"Al112": 2.49, "C117": -0.72, "O121": -1.41, "H122": 0.66, "O124": -1.22, "H125": 0.53}, "gap_eV": {"r²SCAN+rVV10": 5.43, "HSE06-D3(BJ)": 6.24}, "dipole_e_Å": 0.23, "other_bonds_since_the_reactants": "O105–Al112 parted"}, {"state": "the path's end", "is": "a minimum", "energy_eV": -2.28, "lengths_Å": {"H122–O124": 0.97, "H125–C117": 1.09, "Al112–O121": 1.75, "O124–H125": 2.67, "O121–H122": 2.94, "Al112–C117": 4.23}, "bonded_neighbours_Å": {"Al112": "O98 1.71, O121 1.75, O106 2.00, C113 1.95", "C117": "H118 1.09, H120 1.09, H119 1.09, H125 1.09", "O121": "H123 0.96, Al112 1.75", "H122": "O124 0.97", "O124": "H126 0.96, H122 0.97", "H125": "C117 1.09"}, "bader_charges_e": {"Al112": 2.53, "C117": -0.01, "O121": -1.42, "H122": 0.6, "O124": -1.19, "H125": 0.02}, "gap_eV": {"r²SCAN+rVV10": 5.7, "HSE06-D3(BJ)": 6.59}, "dipole_e_Å": 0.05, "other_bonds_since_the_reactants": "O106–Al112 formed, and O105–Al112 parted"}, {"state": "the surface after the step", "is": "a minimum", "lengths_Å": {"Al112–O121": 1.75}, "stiff_vibrations_per_cm": [1457, 1472, 3001, 3070, 3078, 3448, 3908], "bonded_neighbours_Å": {"Al112": "O98 1.71, O121 1.75, O106 1.98, C113 1.95", "O121": "H123 0.96, Al112 1.75"}, "bader_charges_e": {"Al112": 2.53, "O121": -1.42}, "gap_eV": {"r²SCAN+rVV10": 5.91, "HSE06-D3(BJ)": 6.73}, "band_edges_from_the_vacuum_eV": {"r²SCAN+rVV10": {"highest_filled": -7.19, "lowest_empty": -1.27}, "HSE06-D3(BJ)": {"highest_filled": -7.89, "lowest_empty": -1.16}}, "dipole_e_Å": 0.28, "other_bonds_since_the_reactants": "O106–Al112 formed, and O105–Al112 parted"}, {"state": "the first leaving gas", "is": "a molecule of CH₄", "lengths_Å": {"H125–C117": 1.09}, "bonded_neighbours_Å": {"C117": "H120 1.09, H125 1.09, H118 1.09, H119 1.09", "H125": "C117 1.09"}, "bader_charges_e": {"C117": 0.02, "H125": -0.01}, "homo_lumo_gap_eV": {"r²SCAN+rVV10": 9.74, "HSE06-D3(BJ)": 10.18}}, {"state": "the second leaving gas", "is": "a molecule of H₂O", "lengths_Å": {"H122–O124": 0.96}, "stiff_vibrations_per_cm": [1642, 3811, 3912], "bonded_neighbours_Å": {"H122": "O124 0.96", "O124": "H126 0.96, H122 0.96"}, "bader_charges_e": {"H122": 0.57, "O124": -1.13}, "homo_lumo_gap_eV": {"r²SCAN+rVV10": 7.22, "HSE06-D3(BJ)": 7.97}}]}, "structures": {"about": "Positions in Å of the reacting groups and the atoms that hold them, with the vacuum along +z. The slab is periodic in its plane, so two bonded atoms may be printed a cell apart. The minima and saddles are r²SCAN+rVV10's.", "the path's start": "O98 1.32 11.37 13.78; O106 0.95 14.72 14.18; Al112 0.95 10.90 15.44; C113 0.86 12.44 16.65; C117 -0.31 9.41 15.52; H118 -1.34 9.75 15.35; H119 -0.12 8.65 14.75; H120 -0.31 8.90 16.49; O121 2.66 10.12 15.87; H122 2.71 9.10 15.69; H123 3.01 10.29 16.75; O124 2.82 7.66 15.39; H125 2.10 7.30 14.84; H126 3.64 7.60 14.86", "the saddle": "O98 1.29 11.39 13.79; O106 0.99 14.64 14.14; Al112 1.26 11.04 15.51; C113 -0.12 12.01 16.50; C117 0.88 9.00 15.67; H118 -0.05 9.27 15.15; H119 1.12 8.05 15.18; H120 0.62 8.77 16.70; O121 2.92 11.46 16.05; H122 3.68 9.97 15.94; H123 3.02 12.01 16.82; O124 3.52 9.00 15.77; H125 2.37 9.07 15.59; H126 4.06 8.69 14.99", "the path's end": "O98 1.27 11.54 13.59; O106 1.41 14.49 14.17; Al112 1.21 12.64 14.90; C113 -0.46 12.66 15.91; C117 -0.41 8.75 15.34; H118 -0.90 8.82 14.37; H119 -0.31 7.71 15.63; H120 -1.00 9.28 16.08; O121 2.75 12.84 15.71; H122 3.74 10.13 15.12; H123 2.90 12.28 16.48; O124 3.11 9.88 15.81; H125 0.58 9.20 15.27; H126 3.16 8.92 15.82"}, "notes_on_the_results": {"doubts": ["By the adsorbed complex, H102–O105 parted too. The equation doesn't show that, and the energies include it."]}, "run_times": ["search for the lowest product with the learned potential PET-MAD and D3(BJ), 2 runs (125 to 126 atoms): 386 to 444 s each on 16 vCPUs (Intel Xeon).", "first guesses at the step's saddles with the learned potential PET-MAD and D3(BJ), 2 runs (125 to 126 atoms): 370 to 510 s each on 16 vCPUs (AMD EPYC, Intel Xeon).", "relaxations with a learned potential, and not DFT, 3 runs (118 to 126 atoms): 39 to 69 s each on one shared H100.", "checks of the proposed structures with the learned potential PET-MAD and D3(BJ), 3 runs (125 to 126 atoms): 38 to 382 s each on 8 vCPUs (AMD EPYC, Intel Xeon).", "r²SCAN+rVV10 relaxation in our DFT code, with the learned potential PET-MAD choosing the steps, 15 runs (112 to 126 atoms): 32 to 193 s each on 16 vCPUs (AMD EPYC, Intel Xeon).", "r²SCAN+rVV10 single point in our DFT code, with a search for lower electronic states, 18 runs (112 to 126 atoms): 43 to 122 s each on 16 vCPUs (AMD EPYC, Intel Xeon).", "r²SCAN+rVV10 relaxation of a molecule in our DFT code, with the learned potential PET-MAD choosing the steps, 5 runs (3 to 13 atoms): 12 to 49 s each on 8 vCPUs (AMD EPYC, Intel Xeon).", "r²SCAN+rVV10 single point of a molecule in our DFT code, with a search for lower electronic states, 5 runs (3 to 13 atoms): 15 to 48 s each on 8 vCPUs (AMD EPYC, Intel Xeon).", "search for the step's paths with the learned potential PET-MAD and D3(BJ) (126 atoms): 4,099 s on 16 vCPUs (Intel Xeon).", "searches for saddles and their ends with a learned potential, and not DFT, 3 runs (126 atoms): 45 to 356 s each on one shared H100.", "turning groups about their bonds, with no energies: 3 s on 4 vCPUs (AMD EPYC).", "r²SCAN+rVV10 search for saddles and their ends in our DFT code, with the learned potential PET-MAD choosing the steps (126 atoms): 5,256 s on 16 vCPUs (Intel Xeon).", "rev-vdW-DF2 single point in our DFT code, with a search for lower electronic states, 2 runs (118 to 120 atoms): 40 to 49 s each on 16 vCPUs (AMD EPYC).", "RPBE single point in our DFT code, with a search for lower electronic states, 2 runs (118 to 120 atoms): 26 to 47 s each on 16 vCPUs (AMD EPYC, Intel Xeon).", "HSE06-D3(BJ) single point in our DFT code, with a search for lower electronic states (118 atoms): 256 s on 16 vCPUs (Intel Xeon).", "ωB97M-V single point in our DFT code, with a search for lower electronic states (118 atoms): 1,492 s on 16 vCPUs (Intel Xeon).", "rev-vdW-DF2 single point of a molecule in our DFT code, with a search for lower electronic states, 3 runs (3 to 5 atoms): 11 to 17 s each on 8 vCPUs (AMD EPYC).", "RPBE single point of a molecule in our DFT code, with a search for lower electronic states, 3 runs (3 to 5 atoms): 6 to 10 s each on 8 vCPUs (AMD EPYC).", "HSE06-D3(BJ) single point of a molecule in our DFT code, with a search for lower electronic states, 3 runs (3 to 5 atoms): 12 to 27 s each on 8 vCPUs (AMD EPYC, Intel Xeon).", "ωB97M-V single point of a molecule in our DFT code, with a search for lower electronic states, 3 runs (3 to 5 atoms): 34 to 89 s each on 8 vCPUs (AMD EPYC, Intel Xeon).", "HSE06-D3(BJ) single point in our DFT code, with a search for lower electronic states (120 atoms): 15 s on one H200.", "ωB97M-V single point in our DFT code, with a search for lower electronic states (120 atoms): 28 s on one H200.", "rev-vdW-DF2 single points on 4 structures in our DFT code, with a search for lower electronic states (126 atoms): 215 s on 16 vCPUs (AMD EPYC).", "RPBE single points on 4 structures in our DFT code, with a search for lower electronic states (126 atoms): 163 s on 16 vCPUs (Intel Xeon).", "HSE06-D3(BJ) single points on 4 structures in our DFT code, with a search for lower electronic states (126 atoms): 629 s on 16 vCPUs (AMD EPYC).", "ωB97M-V single points on 4 structures in our DFT code, with a search for lower electronic states (126 atoms): 1,959 s on 16 vCPUs (AMD EPYC).", "r²SCAN+rVV10 force constants by finite differences in our DFT code, 5 runs (118 to 126 atoms): 491 to 1,893 s each on 16 vCPUs (AMD EPYC, Intel Xeon).", "r²SCAN+rVV10 force constants by finite differences in our DFT code, 3 runs (3 to 5 atoms): 35 to 83 s each on 8 vCPUs (AMD EPYC).", "single points of a molecule or a capped cluster in HSE06-D3(BJ), ωB97M-V, r²SCAN+rVV10, in a triple-zeta basis, in our DFT code, 8 runs (3 to 29 atoms): 4 to 30 s each on 8 vCPUs (AMD EPYC, Intel Xeon).", "CCSD(T) of a molecule or a capped cluster in a triple-zeta basis, with MP2 in a quadruple-zeta one, in our DFT code, 2 runs (21 to 23 atoms): 76 to 220 s each on 16 vCPUs (AMD EPYC, Intel Xeon).", "CCSD(T) of a molecule or a capped cluster in a triple-zeta basis, with MP2 in a quadruple-zeta one, in our DFT code, 3 runs (3 to 5 atoms): 4 to 6 s each on 8 vCPUs (AMD EPYC, Intel Xeon).", "CCSD(T) of a molecule or a capped cluster in a triple-zeta basis, with MP2 in a quadruple-zeta one, in our DFT code, 3 runs (29 atoms): 131 to 390 s each on 32 vCPUs (AMD EPYC, Intel Xeon)."]}